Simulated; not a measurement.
{"formula": "Co", "space_group": "P6/mmm", "property": "magnetic ground state among collinear orders", "method": {"name": "r²SCAN", "program": "dft", "known_error": "On metals of V to Ni other than oxides and halides in our tests, it told rightly whether a magnet has a net moment or is an antiferromagnet in 82 of 96, made strong magnets' net moments 14% too large on average, and gave moments to 13 of 22 that have no magnetic order. Its competing phases and elements may have used any of our builds. Put on one zero, their energies agreed within 0.13 meV per atom in nine of ten, but about one magnetic run in fifty ended in another state."}, "notes": ["The moments are spins alone, and a site's is that within a sphere whose radius is about 0.4 of its atom's shortest bond.", "A label such as Co1 counts that element's sites, in the structure's order.", "Moments that are too large can reverse the polarisation's sign, as they do in iron.", "In our tests r²SCAN made most magnetic metals' net moments too large, a few by over half. A weak moment can be several times too large, and even a large one may not be real."], "caution": "Some of these results are doubtful; see the notes after them.", "structure": {"cell": {"a": 3.939, "c": 2.412}, "sites": [["Co", "1a", 0, 0, 0], ["Co", "2d", "1/3", "2/3", 0.5]], "relaxed_in": "r²SCAN", "starting_structure": "a calculated one from the Open Quantum Materials Database"}, "values": {"magnetic_order": "ferromagnetic", "kind_of_order_is_decided_in_this_method": true, "net_moment_μB_per_formula_unit": 1.78, "magnetisation_T": 1.92, "site_moments_μB": {"Co1": 1.86, "Co2": 1.93}, "spin_polarisation_at_fermi_level_percent": -65, "list_of_orders": [{"order": "parallel spins", "energy_meV_per_magnetic_atom": 0}, {"order": "spins opposed in 1/3 of the Co2–Co2 pairs at 2.28 Å, none of the Co1–Co1 pairs at 2.41 Å and 1/3 of the Co1–Co2 pairs at 2.57 Å", "energy_meV_per_magnetic_atom": 214}, {"order": "spins opposed in none of the Co2–Co2 pairs at 2.28 Å, all of the Co1–Co1 pairs at 2.41 Å and half of the Co1–Co2 pairs at 2.57 Å", "energy_meV_per_magnetic_atom": 272}, {"order": "spins opposed in all of the Co2–Co2 pairs at 2.28 Å, all of the Co1–Co1 pairs at 2.41 Å and half of the Co1–Co2 pairs at 2.57 Å", "energy_meV_per_magnetic_atom": 443}]}, "measured": ["Measured on Co (P63/mmc): saturation magnetisation 1.817 T (0 K).", "Measured on Co (hcp, P63/mmc): saturation magnetisation 1.81 T.", "Measured on Co (P63/mmc): saturation moment per atom 1.72 μB (from saturation magnetisation).", "Measured on Co (P63/mmc): saturation moment per atom 1.715 μB (extrapolated to 0 K).", "Measured on Co (hcp, P63/mmc): saturation moment per atom 1.715 μB (0 K)."], "ground_state": {"method": "r²SCAN", "program": "dft", "energy_above_hull_meV_per_atom": 102}, "notes_on_the_results": {"notes": ["By their coarse meshes of k-points, the list's energies can be several meV off.", "The polarisation is averaged over about 0.1 eV, and is negative since it favours the minority spin.", "The crystal lies 102 meV per atom above another structure of this formula, one from the Materials Project in space group Im-3m.", "Another structure of this formula, a measured one (COD 9010968) in space group Fm-3m, lies 96 meV per atom below the crystal.", "This is the lowest state found from ten collinear starts. The list's distances and energies, per Co, are from rougher runs with fewer k-points, on the structure relaxed from parallel spins. With the two compared states relaxed and with the full k-points, the best other state of short period (spins opposed in 2/3 of the Co2–Co2 pairs at 2.28 Å, none of Co1–Co1 at 2.41 Å and 1/3 of Co1–Co2 at 2.57 Å) lies 251 meV per Co higher. An order that turns over less often, as with two layers up and two down, or unevenly, as with one spin in four, lies closer to parallel spins, at +182 meV per Co with the full k-points, but isn't counted as the best other state. The list leaves out further states, from +277 up."]}}